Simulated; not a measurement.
{"formula": "Sr2MgAs2", "space_group": "Cmc2_1", "property": "point defect", "of": {"defect": "Al on Mg's site"}, "method": {"name": "r²SCAN+rVV10 supercell at one k-point, searched from several starting structures in PBEsol, corrected for its size, and set against HSE06's band edges", "program": "VASP 6.6.1, with our DFT code for the band edges and the permittivity, and pydefect 0.10.1 for the correction", "known_error": "Twenty donors' levels were 0.15 eV from measured ones on average, but the seven deeper than 0.1 eV were 0.4 off and the worst 1.4; formation energies were 0.5 eV off for Schottky and Frenkel pairs, nearly all in halides, and a like calculation of neutral oxygen vacancies was 0.8 eV off."}, "notes": ["Charges from +1 to −1 were calculated, in a supercell of 50 atoms whose images lie 11.6 Å apart. There, at one mean-value k-point, away from Γ, VASP relaxed twelve defect structures with PBEsol, and then, with r²SCAN+rVV10, the best at each charge that the defect held. A relaxation stops, often at its first step in the second functional, once it is predicted to gain under 4 meV more in the first or 8 meV in the second, and that gain is counted. One that runs out of steps may have up to 50 meV left. The size correction (after Kumagai and Oba) uses a static permittivity of 13.5 to 14.2 by axis.", "Only the nearest neighbours are listed, so longer bonds may be left out.", "The remaining notes are on the crystal's structure and ground state.", "The gap in r²SCAN+rVV10 is typically 20 to 30% too narrow, by our tests."], "structure": {"cell": {"a": 4.438, "b": 16.758, "c": 7.66}, "sites": [["Sr", "4a", 0, 0.0366, 0], ["Sr", "4a", 0, 0.2037, 0.3339], ["Mg", "4a", 0, 0.405, 0.1493], ["As", "4a", 0, 0.1713, 0.7329], ["As", "4a", 0, 0.44, 0.7966]], "relaxed_in": "r²SCAN+rVV10", "starting_structure": "a calculated one, made by putting other elements into a structure from the Materials Project or the Crystallography Open Database and relaxing it with the learned potential PET-OMat"}, "values": {"host_band_gap_eV": 1.85, "stable_charges": [1, 0], "transition_levels": [{"charges": "+1/0", "above_valence_band_eV": 1.82, "below_conduction_band_eV": 0.03, "kind": "shallow donor"}], "formation_energy_with_fermi_level_at_valence_band_top_eV": {"+1": -0.72, "0": 1.1, "-1": 3.18}, "formation_energy_with_fermi_level_in_mid_gap_eV": 0.2, "growth_for_these_energies": {"favours_the_defect": "most", "chemical_potentials_from_elements_at_0_K_eV": {"Al": -0.06, "Mg": -0.47}, "in_equilibrium_with": ["solid SrMg₂As₂ from the Materials Project", "solid SrAl₄ from the Materials Project", "solid Sr₃AlAs₃ from the Materials Project"]}}, "ground_state": {"method": "r²SCAN+rVV10", "program": "our DFT code", "energy_above_hull_meV_per_atom": 0, "magnetic_order": "none"}, "notes_on_the_results": {"notes": ["Aligned by the mean electrostatic potential, HSE06's valence-band top lies 0.23 eV below r²SCAN+rVV10's, and its conduction-band bottom 0.07 eV above r²SCAN+rVV10's, whose gap is 1.54 eV with the supercell's settings. Unless it is said below, a deep level stays put while those edges move, so its depth changes by that edge's shift.", "The level (+1/0) is shallow: no deeper state of its electron was found by a search that began in PBEsol, and a hydrogen-like model with a calculated band mass of 0.37 free-electron masses binds it by roughly 0.026 eV. No negative state was found to be stable in the gap (though the crossing (+1/−1) lies only 0.11 eV inside the conduction band).", "At a charge of +1, it has 4 As at 2.51 to 2.67 Å, where Mg had 4 As at 2.64 to 2.83 Å.", "At a charge of −1 it or the atoms near it can rearrange, but the best such structure that was found misses being stable by 0.24 eV where it comes nearest: it has 3 As at 2.56 to 2.69 Å, where Mg had 4 As at 2.64 to 2.83 Å (of which 1 As is now 3.51 Å away).", "With the Fermi level less than 0.72 eV above the valence-band top its energy is below zero, so it would form until it had pushed the Fermi level back."]}, "run_times": {"this_property": ["Our DFT code, r²SCAN single point, 2 runs (10 atoms): 8 s (45 k-points) and 20 s (160 k-points) on 4 vCPUs (AMD EPYC).", "Our DFT code, r²SCAN single point with band energies, 3 runs (10 atoms): from 11 s (45 k-points, bands at 9 k-points) to 27 s (45 k-points, bands at 62 k-points) on 4 vCPUs (AMD EPYC), summing to 53 s.", "Our DFT code, HSE06 single point with band energies (10 atoms, 45 k-points, bands at 3 k-points): 84 s on 16 vCPUs (AMD EPYC).", "Our DFT code, r²SCAN DFPT Γ-point phonons, permittivity and Born charges with their ground state (10 atoms, 48 k-points, 324-point k-mesh for the density and further k-points of its own for the field's response): 1.7 min on 16 vCPUs (AMD EPYC).", "pydefect, finite-size charge corrections, 12 runs: 2 s each on 4 vCPUs (AMD EPYC), summing to 24 s.", "Its runs, timed or not, include those on the perfect crystal, and any on an element, but not those behind its hull of competing phases."]}}